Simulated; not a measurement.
{"formula": "SrAu2GeSe2S2", "space_group": "C2", "property": "phonon spectrum", "method": {"name": "harmonic phonons by finite displacements in r²SCAN+rVV10", "program": "Our DFT code for the forces and phonopy 4.13 for the interpolation, with our own scripts for the force constants and sums", "known_error": "In our tests of r²SCAN, 11 of 136 crystals with a measured structure had an imaginary mode, and in 7 crystals whose lowest mode was at 20i to 73i cm⁻¹, VASP's lay within 9 cm⁻¹ of it."}, "notes": ["The force constants are from frozen waves at 6 distinct wavevectors, on a superlattice that is at least 12 Å across.", "The LO–TO splitting is from Born charges and ε∞ found by perturbation theory in our DFT code with r²SCAN.", "The optical frequencies at Γ are without the shift of the longitudinal modes.", "The zone's boundary is listed only where a wave doubles the cell.", "The dispersion's lines are in the reciprocal axes of the conventional cell, and run from Γ up to the wave that doubles the primitive cell. A point with * is interpolated, which is least sure for the lowest branches, and can make a real mode imaginary. At ζ = 0 the longitudinal modes have their shift for that direction.", "A negative frequency is an imaginary one.", "Wavevectors q are in the reciprocal axes of the conventional cell.", "The values leave out spin–orbit coupling."], "caution": "Some of these results are doubtful; see the notes after them.", "values": {"has_imaginary_modes": true, "most_imaginary_frequency_cm-1": -37, "most_imaginary_at": "q = (0, 0, 1/2)", "highest_frequency_cm-1": 376, "optical_frequencies_at_gamma_cm-1": [26, 36, 51, 69, 72, 74, 79, 118, 124, 135, 142, 167, 194, 203, 229, 236, 269, 310, 323, 356, 361], "highest_longitudinal_frequency_at_gamma_cm-1": 376, "frequencies_at_zone_boundary_cm-1": {"q = (0, 0, 1/2)": [-37, 5, 33, 42, 48, 51, 64, 69, 70, 75, 114, 129, 130, 142, 181, 201, 202, 228, 238, 274, 314, 321, 356, 374], "q = (1, 0, 0)": [-35, 27, 32, 43, 50, 53, 70, 78, 80, 85, 115, 137, 140, 140, 170, 190, 203, 230, 241, 270, 313, 329, 362, 365], "q = (1/2, 1/2, 1/2)": [-15, 31, 35, 45, 52, 54, 64, 72, 74, 89, 96, 113, 129, 153, 175, 200, 203, 227, 240, 274, 317, 322, 354, 371], "q = (1/2, 1/2, 0)": [9, 28, 30, 39, 44, 49, 69, 78, 80, 96, 101, 119, 137, 153, 170, 194, 207, 229, 238, 271, 311, 326, 358, 365], "q = (1, 0, 1/2)": [21, 24, 40, 46, 47, 55, 67, 70, 73, 75, 109, 133, 134, 137, 170, 195, 205, 227, 242, 273, 321, 323, 354, 368]}, "dispersion_cm-1": {"(ζ, 0, 0)": {"ζ = 0": [0, 0, 0, 34, 42, 52, 69, 73, 78, 79, 121, 124, 138, 142, 169, 194, 203, 230, 236, 272, 310, 327, 356, 366], "ζ = 1/4*": [-15, 19, 22, 33, 41, 51, 70, 71, 78, 80, 120, 127, 137, 143, 169, 194, 204, 229, 236, 272, 310, 327, 356, 366], "ζ = 1/2*": [-20, 22, 32, 37, 44, 51, 68, 73, 78, 82, 118, 132, 137, 144, 170, 193, 204, 229, 238, 272, 311, 327, 358, 366], "ζ = 3/4*": [-31, 27, 32, 40, 49, 53, 68, 77, 78, 84, 116, 136, 138, 142, 170, 191, 204, 229, 240, 271, 312, 328, 360, 365], "ζ = 1": [-35, 27, 32, 43, 50, 53, 70, 78, 80, 85, 115, 137, 140, 140, 170, 190, 203, 230, 241, 270, 313, 329, 362, 365]}, "(0, ζ, 0)": {"ζ = 0": [0, 0, 0, 26, 36, 51, 70, 72, 74, 79, 118, 126, 135, 149, 167, 194, 217, 229, 241, 269, 313, 323, 361, 364], "ζ = 1/4*": [-2, 15, 26, 27, 39, 50, 71, 75, 76, 80, 112, 118, 136, 155, 168, 194, 216, 229, 241, 269, 313, 324, 362, 363], "ζ = 1/2*": [-19, 25, 34, 35, 43, 50, 70, 79, 80, 92, 100, 117, 137, 155, 169, 192, 211, 229, 241, 270, 312, 326, 362, 363], "ζ = 3/4*": [-31, 28, 33, 42, 47, 52, 70, 79, 83, 83, 116, 123, 139, 148, 170, 190, 206, 230, 241, 270, 313, 328, 362, 364], "ζ = 1": [-35, 27, 32, 43, 50, 53, 70, 78, 80, 85, 115, 137, 140, 140, 170, 190, 203, 230, 241, 270, 313, 329, 362, 365]}, "(0, 0, ζ)": {"ζ = 0": [0, 0, 0, 33, 41, 52, 69, 72, 76, 79, 119, 124, 136, 142, 171, 194, 203, 232, 236, 271, 310, 323, 356, 376], "ζ = 1/8*": [-12, 11, 25, 34, 40, 51, 66, 71, 75, 79, 118, 125, 132, 144, 172, 196, 203, 231, 237, 271, 310, 323, 356, 375], "ζ = 1/4*": [-25, 19, 32, 38, 47, 51, 60, 67, 73, 78, 117, 126, 129, 144, 175, 199, 203, 229, 237, 272, 312, 322, 356, 374], "ζ = 3/8*": [-35, 18, 33, 41, 47, 53, 64, 65, 73, 76, 115, 127, 130, 143, 179, 201, 202, 228, 237, 274, 313, 321, 356, 374], "ζ = 1/2": [-37, 5, 33, 42, 48, 51, 64, 69, 70, 75, 114, 129, 130, 142, 181, 201, 202, 228, 238, 274, 314, 321, 356, 374]}}, "density_of_states": {"bin_width_cm-1": 20, "percent_of_modes": [1, 9, 12, 13, 4, 6, 6, 4, 4, 4, 4, 7, 1, 4, 0, 4, 4, 4, 4], "percent_imaginary": 3.2}, "mean_frequency_cm-1": null, "zero_point_energy_meV_per_atom": null, "vibrational_entropy_J_per_K_mol_atoms": null, "isochoric_heat_capacity_J_per_K_mol_atoms": null}, "structure": {"cell": {"a": 10.358, "b": 7.616, "c": 6.485, "beta": 128.1}, "sites": [["Sr", "2a", 0, 0, 0], ["Au", "2b", 0, 0.3077, 0.5], ["Au", "2b", 0, 0.694, 0.5], ["Ge", "2a", 0, 0.5133, 0], ["Se", "4c", 0.1757, 0.3285, 0.9761], ["S", "4c", 0.1581, 0.6838, 0.3571]], "relaxed_in": "r²SCAN+rVV10", "starting_structure": "a calculated one from the Open Quantum Materials Database"}, "ground_state": {"method": "r²SCAN+rVV10", "program": "our DFT code", "energy_above_hull_meV_per_atom": 55, "magnetic_order": "none"}, "notes_on_the_results": {"notes": ["There are imaginary modes at 3 of the 6 wavevectors that were calculated. The lowest calculated mode is 37i cm⁻¹ at q = (0, 0, 1/2). It has 69% of its kinetic energy on Sr and 18% on S. Sr moves furthest. So the crystal would distort at 0 K, unless zero-point motion prevents it. Heat can make such a structure stable, which harmonic phonons can't show.", "The sums over the modes don't count as values, since they need every mode to be real. With every imaginary mode, which is 3.2% of all, taken as a real one of the same size, the sums over the zone give a mean frequency of 154 cm⁻¹, a zero-point energy of 28.7 meV per atom, and at 298 K an entropy of 41.2 and a heat capacity of 23.4 J/(K·mol of atoms). The lowest gap in the spectrum runs from 156 to 166 cm⁻¹.", "The remaining notes are on the crystal's structure and ground state.", "At its size, the gap in r²SCAN+rVV10 is typically 20 to 40% too narrow, by our tests, and can be under half the real one."]}, "run_times": {"this_property": ["Our DFT code, r²SCAN+rVV10 single point, 117 runs: from 14 s (8 atoms, 256 k-points) to 41 s (16 atoms, 128 k-points) on 16 vCPUs (AMD EPYC), summing to 52 min.", "Our DFT code, r²SCAN DFPT permittivity and Born charges with their ground state (8 atoms, 108 k-points, further k-points of its own for the field's response): 46 s on 16 vCPUs (AMD EPYC).", "phonopy, phonon spectrum and thermal properties from given force constants (8 atoms): 4 s on 4 vCPUs (AMD EPYC).", "phonopy, phonon density of states from given force constants (8 atoms): 3 s on 4 vCPUs (AMD EPYC).", "phonopy, phonon dispersion from given force constants (8 atoms): 2 s on 4 vCPUs (AMD EPYC).", "Together these used 14 vCPU-hours."]}}